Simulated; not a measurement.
{"material": "amorphous SiO₂/largely crystalline HfO₂ with an oxide layer of 75% Sm and 25% Rb", "family": "dipole layers between amorphous silica and largely crystalline hafnia", "design": {"dopant": "Rb", "codopant": "Sm", "share": 75}, "added_cations_1e14_per_cm2": {"Rb": 1.81, "Sm": 5.44}, "method": "Learned potentials made this structure. NEP89 quenched the two films, and PET-MAD relaxed them, and then, with every mass set to 25 u, melted the middle of the stack at 5000 K, held it at 3200 K for 4.5 ps, cooled it to 1400 K in 9 ps and then to 100 K, and relaxed it. r²SCAN in our DFT code at 500 eV (PAW, Γ point, dipole correction) then relaxed it for up to 12 steps, towards 0.12 eV/Å. Atoms tagged 0 stayed where the potentials put them, and those tagged 2 moved as one body. The undoped stacks' and crystalline oxides' values were calculated beforehand in our DFT code, with the same PAW files. A threshold shift is the vacuum step of a blank, which is the same stack with a layer of HfO₂, less this stack's. The learned potential is poor for open 4f shells, so it melted Y in place of Sm, and only the DFT relaxation tells the two apart. There Sm is trivalent, with its 4f electrons held in the core, so their levels are left out of the gap.", "check_against_measurements": "This method missed its check: for six elements, differences between mean shifts were 0.32 V off, where 0.25 was allowed and predicting no change gives 0.44. That supports a large change's direction, and not its size. The other quantities are unchecked. No measured shift was compared for Rb. No measured shift was compared for Sm.", "limits": "There is no silicon channel, gate metal or fixed charge, and the layer was put at the interface by hand. The potentials have no explicit long-range electrostatics. PET-MAD's energies favour large dipoles more than r²SCAN's do, so it probably exaggerates differences between layers. The slab's free faces can set its gap. The melt's height is fixed by an assumed volume for each oxide, which the added thickness mostly repeats.", "note": "This is one small glass. Its step scatters from glass to glass by 0.6 to 1.2 V, depending on the layer, so only the mean of many is a prediction. A state's shares are as our DFT code divides it among the atoms, and another division would give other shares.", "caution": "Some of these results are doubtful; see the notes after them.", "zero_of_the_shifts": "The blank only adds HfO₂ to HfO₂, which should shift nothing, yet its vacuum step lies 0.26 ± 0.05 V from that of the stack with no layer, for an unknown cause. So the zero of these shifts is unsure by about that much, and those from the blank were mostly more negative than the measured ones.", "threshold_shift_of_all_cells_V": {"mean": -0.799, "standard_error": 0.088, "cells": 126, "mean_from_the_stack_with_no_layer": -0.53}, "r2SCAN": {"vacuum_step_hafnia_less_silica_eV": -0.412, "slab_gap_eV": 3.716, "highest_filled_state_shares": {"O": 0.95, "Si": 0.0, "Hf": 0.04, "Rb": 0.0, "Sm": 0.0}, "lowest_empty_state_shares": {"O": 0.6, "Si": 0.03, "Hf": 0.2, "Rb": 0.04, "Sm": 0.13}, "threshold_shift_V": -1.974, "largest_force_left_eV_per_angstrom": 0.107, "dopants": {"Rb": {"effective_coordination_number": 6.18, "oxygen_bond_angstrom": 2.945, "share_of_its_oxygens_on_Si": 0.5, "share_of_its_oxygens_on_Hf": 0.5}, "Sm": {"effective_coordination_number": 5.3, "oxygen_bond_angstrom": 2.339, "share_of_its_oxygens_on_Si": 0.52, "share_of_its_oxygens_on_Hf": 0.56}}, "Si_O_Si_bridges": 41, "oxygens_on_one_Si": 14, "O_O_bonds": 0}, "structure_from_the_learned_potentials": {"cell_angstrom": [10.5, 10.5, 29.0], "elements": "O Si Si Si O O O Si O O O Si Si O Si O Si Si Si O Si O O Si O O O Si Si O O O O O Si O O Si O O Si O O O O Si O O Si O O O O Si O Si O O O Si Si O O Si O O O O O O O O Hf O O Hf O O O O Hf O O Hf Hf O Hf O O O Hf O Hf O O O O O Hf O Hf O O O Hf O O Hf O O Hf Hf O O Hf O O O O Hf Hf O O O O Hf O Hf O O Hf O O O Hf O O O Hf O Hf O O Hf Rb O O Sm O O O Sm Sm O Sm O O Rb O Sm O Sm", "tags": "111000111110010001101110010110011100010110000011001010110000011100100001212122111212211222111112212121112212111121222211221111222212112222221121111111111111111111", "positions_angstrom": [[4.035, 4.932, 14.737], [3.154, 4.191, 11.111], [6.354, 7.432, 9.007], [1.159, 3.825, 5.797], [6.919, 7.622, 5.813], [6.469, 1.469, 6.034], [10.149, 4.314, 9.778], [7.522, 5.902, 13.216], [9.593, 10.035, 12.511], [7.839, 9.267, 10.541], [3.828, 10.298, 11.012], [8.874, 3.632, 6.122], [10.361, 4.846, 8.298], [7.448, 0.708, 14.683], [3.841, 4.795, 5.601], [1.033, 4.197, 7.384], [7.846, 0.888, 6.712], [7.455, 0.223, 9.852], [4.632, 9.837, 9.734], [4.77, 3.497, 5.202], [5.059, 4.406, 13.597], [10.078, 0.763, 10.016], [5.082, 0.309, 13.157], [8.081, 8.376, 6.696], [1.217, 0.791, 8.034], [6.111, 3.348, 14.115], [1.856, 8.238, 7.214], [5.908, 0.138, 14.569], [0.696, 10.331, 9.302], [8.982, 2.022, 6.416], [10.392, 9.069, 8.666], [4.326, 3.97, 12.227], [5.234, 8.325, 9.758], [5.838, 5.872, 13.148], [2.26, 1.358, 6.931], [3.602, 4.779, 7.2], [3.718, 9.927, 8.424], [9.519, 0.852, 11.53], [2.317, 4.683, 5.008], [7.97, 1.227, 11.076], [1.491, 2.205, 12.608], [7.567, 8.204, 8.256], [1.594, 2.268, 5.782], [10.159, 4.002, 5.171], [4.715, 6.122, 5.279], [6.066, 3.047, 6.085], [2.274, 5.504, 11.296], [5.859, 0.375, 9.746], [0.318, 7.854, 7.69], [0.245, 6.421, 8.464], [1.467, 9.658, 10.536], [8.157, 9.908, 6.155], [2.329, 0.838, 12.925], [4.162, 3.597, 8.142], [8.414, 5.013, 12.263], [8.23, 7.768, 11.089], [7.372, 3.883, 5.561], [3.384, 2.216, 7.743], [7.768, 0.681, 8.297], [3.17, 9.232, 7.048], [5.41, 7.195, 6.289], [3.997, 3.985, 9.696], [7.208, 6.742, 10.233], [3.629, 10.388, 12.584], [5.585, 6.609, 7.804], [2.811, 0.039, 6.155], [2.126, 2.917, 11.306], [9.612, 7.793, 6.569], [8.996, 4.578, 7.445], [4.389, 8.449, 6.357], [5.712, 3.369, 7.657], [9.79, 7.418, 11.059], [4.204, 0.083, 23.563], [0.416, 9.145, 14.911], [5.677, 0.084, 22.178], [2.518, 0.018, 19.799], [2.912, 8.841, 23.935], [8.197, 7.082, 21.984], [3.208, 6.744, 18.16], [1.098, 5.137, 16.21], [1.74, 9.734, 16.435], [8.2, 3.583, 21.985], [9.7, 7.071, 19.247], [4.205, 3.584, 23.566], [6.789, 5.336, 22.469], [8.854, 7.549, 15.884], [7.288, 6.393, 16.548], [5.672, 7.085, 22.176], [0.106, 1.833, 23.986], [0.105, 8.835, 23.988], [4.174, 1.882, 17.053], [7.109, 5.316, 20.263], [6.511, 3.697, 19.096], [6.687, 1.852, 20.096], [5.224, 6.741, 16.27], [2.951, 0.084, 21.977], [5.352, 8.832, 23.991], [6.041, 9.899, 17.881], [9.457, 3.583, 23.566], [3.622, 9.161, 16.544], [1.538, 5.338, 22.464], [4.033, 1.232, 18.941], [1.547, 5.408, 20.149], [3.15, 8.932, 13.142], [1.542, 1.836, 22.462], [0.421, 7.087, 22.173], [7.56, 4.673, 17.451], [6.792, 1.834, 22.471], [0.962, 7.929, 17.283], [1.69, 1.791, 20.328], [7.886, 7.12, 19.899], [1.208, 7.167, 19.204], [5.677, 3.585, 22.179], [2.91, 3.559, 17.16], [1.541, 8.836, 22.461], [0.426, 0.085, 22.172], [0.103, 5.335, 23.988], [5.35, 5.335, 23.992], [1.51, 8.786, 20.316], [1.117, 3.03, 15.826], [9.454, 7.084, 23.565], [8.203, 0.078, 21.985], [4.186, 9.218, 19.596], [9.756, 2.633, 16.037], [4.94, 0.873, 15.595], [5.823, 0.004, 19.664], [2.949, 3.586, 21.982], [9.459, 0.082, 23.565], [8.163, 5.336, 23.939], [8.166, 1.836, 23.94], [0.412, 7.011, 15.461], [2.909, 5.34, 23.935], [6.991, 8.946, 20.353], [4.716, 4.181, 19.205], [6.79, 8.834, 22.469], [2.945, 7.093, 21.979], [0.424, 3.586, 22.173], [2.913, 1.837, 23.934], [4.202, 7.086, 23.564], [5.353, 1.834, 23.991], [4.787, 8.23, 17.86], [1.358, 10.439, 18.22], [8.163, 8.833, 23.942], [3.153, 5.594, 16.481], [9.502, 0.763, 19.625], [1.466, 3.188, 13.89], [2.521, 7.071, 15.258], [2.754, 3.668, 19.758], [10.389, 1.977, 12.317], [6.038, 2.626, 17.302], [7.744, 5.456, 14.768], [4.442, 7.548, 14.305], [8.556, 9.25, 14.39], [7.786, 7.544, 12.74], [7.579, 2.979, 15.654], [6.174, 9.007, 14.697], [6.704, 7.315, 18.258], [7.234, 3.793, 10.082], [0.29, 6.788, 13.491], [0.048, 5.361, 11.629], [2.181, 1.282, 16.095], [0.915, 8.683, 12.391]]}, "structure_after_r2SCAN": {"cell_angstrom": [10.5, 10.5, 29.0], "elements": "O Si Si Si O O O Si O O O Si Si O Si O Si Si Si O Si O O Si O O O Si Si O O O O O Si O O Si O O Si O O O O Si O O Si O O O O Si O Si O O O Si Si O O Si O O O O O O O O Hf O O Hf O O O O Hf O O Hf Hf O Hf O O O Hf O Hf O O O O O Hf O Hf O O O Hf O O Hf O O Hf Hf O O Hf O O O O Hf Hf O O O O Hf O Hf O O Hf O O O Hf O O O Hf O Hf O O Hf Rb O O Sm O O O Sm Sm O Sm O O Rb O Sm O Sm", "tags": "111000111110010001101110010110011100010110000011001010110000011100100001212122111212211222111112212121112212111121222211221111222212112222221121111111111111111111", "positions_angstrom": [[4.034, 5.215, 14.625], [3.163, 4.391, 11.045], [6.345, 7.448, 9.004], [1.159, 3.825, 5.797], [6.919, 7.622, 5.813], [6.469, 1.469, 6.034], [10.135, 4.32, 9.773], [7.477, 6.014, 13.152], [9.622, 10.201, 12.435], [7.837, 9.321, 10.53], [3.824, 10.359, 10.986], [8.874, 3.632, 6.122], [10.361, 4.846, 8.298], [7.458, 0.978, 14.589], [3.841, 4.795, 5.601], [1.033, 4.197, 7.384], [7.846, 0.888, 6.712], [7.444, 0.267, 9.846], [4.632, 9.866, 9.728], [4.77, 3.497, 5.202], [5.013, 4.558, 13.514], [10.03, 0.822, 9.933], [5.104, 0.647, 13.044], [8.081, 8.376, 6.696], [1.217, 0.791, 8.034], [6.049, 3.503, 14.046], [1.856, 8.238, 7.214], [5.914, 0.431, 14.46], [0.661, 10.366, 9.27], [8.982, 2.022, 6.416], [10.392, 9.069, 8.666], [4.228, 4.02, 12.212], [5.237, 8.352, 9.766], [5.819, 5.947, 12.934], [2.26, 1.358, 6.931], [3.602, 4.779, 7.2], [3.718, 9.927, 8.424], [9.51, 0.987, 11.448], [2.317, 4.683, 5.008], [7.945, 1.313, 11.036], [1.446, 2.461, 12.49], [7.567, 8.204, 8.256], [1.594, 2.268, 5.782], [10.159, 4.002, 5.171], [4.715, 6.122, 5.279], [6.066, 3.047, 6.085], [2.412, 5.781, 11.219], [5.851, 0.407, 9.726], [0.318, 7.854, 7.69], [0.245, 6.421, 8.464], [1.481, 9.788, 10.497], [8.157, 9.908, 6.155], [2.378, 1.177, 12.792], [4.162, 3.597, 8.142], [8.412, 5.064, 12.314], [8.236, 7.819, 11.055], [7.372, 3.883, 5.561], [3.384, 2.216, 7.743], [7.768, 0.681, 8.297], [3.17, 9.232, 7.048], [5.41, 7.195, 6.289], [4.024, 4.048, 9.676], [7.209, 6.774, 10.228], [3.649, 10.669, 12.536], [5.585, 6.609, 7.804], [2.811, 0.039, 6.155], [1.981, 3.243, 11.179], [9.612, 7.793, 6.569], [8.996, 4.578, 7.445], [4.389, 8.449, 6.357], [5.712, 3.369, 7.657], [9.785, 7.458, 11.044], [4.166, 0.504, 23.457], [0.452, 9.363, 14.819], [5.638, 0.506, 22.072], [2.479, 0.423, 19.693], [2.874, 9.262, 23.829], [8.158, 7.504, 21.877], [3.181, 7.079, 18.117], [1.136, 5.419, 16.213], [1.758, 10.061, 16.324], [8.162, 4.005, 21.878], [9.672, 7.486, 19.155], [4.166, 4.005, 23.459], [6.75, 5.758, 22.363], [8.878, 7.733, 15.869], [7.276, 6.674, 16.533], [5.633, 7.506, 22.069], [0.067, 2.255, 23.88], [0.067, 9.256, 23.882], [4.212, 2.169, 16.958], [7.069, 5.743, 20.171], [6.51, 4.089, 19.056], [6.65, 2.247, 20.027], [5.186, 7.014, 16.243], [2.913, 0.506, 21.871], [5.314, 9.254, 23.885], [5.994, 10.288, 17.812], [9.418, 4.005, 23.46], [3.614, 9.502, 16.518], [1.5, 5.76, 22.358], [4.009, 1.624, 18.875], [1.464, 5.826, 20.089], [3.155, 9.274, 13.205], [1.503, 2.257, 22.356], [0.382, 7.508, 22.067], [7.611, 4.991, 17.441], [6.753, 2.255, 22.365], [0.97, 8.295, 17.219], [1.617, 2.169, 20.219], [7.868, 7.536, 19.819], [1.177, 7.573, 19.146], [5.638, 4.006, 22.072], [2.98, 3.855, 17.015], [1.502, 9.258, 22.355], [0.387, 0.507, 22.066], [0.065, 5.757, 23.882], [5.312, 5.756, 23.885], [1.447, 9.219, 20.206], [1.186, 3.345, 15.708], [9.416, 7.506, 23.459], [8.164, 0.499, 21.879], [4.155, 9.596, 19.527], [9.863, 2.902, 15.998], [4.973, 1.153, 15.508], [5.782, 0.402, 19.594], [2.911, 4.008, 21.875], [9.421, 0.503, 23.458], [8.124, 5.758, 23.833], [8.127, 2.258, 23.834], [0.442, 7.245, 15.477], [2.871, 5.761, 23.828], [6.958, 9.347, 20.247], [4.738, 4.65, 19.026], [6.752, 9.256, 22.362], [2.906, 7.515, 21.873], [0.386, 4.008, 22.067], [2.874, 2.258, 23.828], [4.163, 7.507, 23.458], [5.315, 2.255, 23.885], [4.762, 8.58, 17.835], [1.368, 10.843, 18.072], [8.124, 9.255, 23.835], [3.235, 5.91, 16.452], [9.479, 1.101, 19.525], [1.349, 3.516, 13.716], [2.547, 7.337, 15.214], [2.71, 4.077, 19.6], [10.364, 2.155, 12.186], [6.033, 2.952, 17.268], [7.587, 5.7, 14.741], [4.497, 7.709, 14.131], [8.557, 9.469, 14.339], [7.755, 7.636, 12.688], [7.604, 3.245, 15.601], [6.15, 9.295, 14.575], [6.698, 7.707, 18.155], [7.242, 3.866, 10.086], [0.267, 6.89, 13.534], [0.124, 5.339, 11.702], [2.225, 1.602, 15.916], [0.958, 8.778, 12.393]]}, "notes_on_the_results": {"known_limit": "Where our DFT code holds a lanthanide's 4f shell in the core, it uses pslibrary's PAW files with an added f projector. That projector was set by agreement with VASP, so a repeat in VASP isn't wholly independent. "}, "run_times": ["melt and quench of 2 cells with the learned potential PET-MAD, 64 runs (162 atoms): 2,104 to 6,999 s each on 4 vCPUs (AMD EPYC, Intel Xeon).", "r²SCAN relaxation in our DFT code, 127 runs (162 atoms): 196 to 1,359 s each on 16 vCPUs (AMD EPYC, Intel Xeon).", "HSE06 single point in our DFT code, 4 runs (162 atoms): 490 to 1,117 s each on 16 vCPUs (AMD EPYC, Intel Xeon)."]}